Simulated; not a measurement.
{"formula": "BiPdO3", "space_group": "P2_1/m", "property": "orbital make-up of the electronic states", "method": {"name": "r²SCAN, with Löwdin's projections of the states", "program": "our DFT code", "known_error": "In our tests on 61 crystals, our DFT code and VASP agreed within 0.05 eV on a centre and 1 point on a share nine times in ten, but another choice of orbitals often changes a share by 10 to 60% of itself, and typically moves a centre by 0.1 eV, or by 0.3 for an early metal's d and 0.7 for a metal's p."}, "notes": ["Our DFT code projects the states on free atoms' orbitals, made orthogonal by Löwdin's method, and our own script averages over energy, so counts and shares are approximate.", "A shell's centre is the mean energy of the middle 80% of its filled states, over all its element's atoms, and its marks are the means around their 10% and 90% points. Its count includes its share of the bonds, so a formally empty shell has one too.", "What a shell has below the lowest energy that is counted, as in the 2s bands of N, O and F, is left out, so its count can be short.", "Energies are from the valence-band top, and states are counted down to −12 eV, or −17 for Bi 6s. A shell may have gaps between its marks, so its centre is a mean and needn't be a level. Weight in a distant band can pull a mark far out, and the centre too.", "The shares of the highest filled and the lowest empty state are means over any states that are degenerate with them. Those within 0.3 eV can differ, since a flatter band nearby can outweigh that state.", "The rest of the states lies in shells that aren't named, such as most elements' outer s, or in no orbital, as between the atoms. Most metals' empty p shells aren't projected on, so their neighbours' counts and shares take in part of that weight.", "These states are calculated without spin–orbit coupling, which would split Bi 6p."], "caution": "The crystal's structure or ground state is in some doubt; see the notes after the results.", "values": {"filled_shells": {"Bi 6s": {"electrons_per_atom": 1.8, "centre_eV": -8.9, "lower_mark_eV": -10.6, "upper_mark_eV": -1.6}, "Bi 6p": {"electrons_per_atom": 1.3, "centre_eV": -4.28, "lower_mark_eV": -6.5, "upper_mark_eV": -1.4}, "Pd 4d": {"electrons_per_atom": 8.2, "centre_eV": -3.22, "lower_mark_eV": -6.4, "upper_mark_eV": -0.8}, "O 2p": {"electrons_per_atom": 4.9, "centre_eV": -3.62, "lower_mark_eV": -6.6, "upper_mark_eV": -1.0}}, "shares_within_0.3_eV_of_the_valence_band_top_percent": {"O 2p": 53, "Pd 4d": 34, "Bi 6s": 7, "Bi 6p": 3, "the rest": 3}, "shares_within_0.3_eV_of_the_conduction_band_bottom_percent": {"Pd 4d": 45, "O 2p": 40, "Bi 6p": 6, "Bi 6s": 1, "the rest": 9}, "shares_of_the_highest_filled_state_percent": {"Pd 4d": 43, "O 2p": 41, "Bi 6s": 6, "Bi 6p": 5, "the rest": 5}, "shares_of_the_lowest_empty_state_percent": {"Pd 4d": 45, "O 2p": 40, "Bi 6p": 5, "Bi 6s": 2, "the rest": 9}}, "structure": {"cell": {"a": 5.793, "b": 7.367, "c": 6.284, "beta": 105.39}, "sites": [["Bi", "2e", 0.0036, 0.25, 0.5477], ["Bi", "2e", 0.539, 0.25, 0.0552], ["Pd", "2a", 0, 0, 0], ["Pd", "2d", 0.5, 0, 0.5], ["O", "2e", 0.1091, 0.25, 0.9529], ["O", "2e", 0.3515, 0.25, 0.4987], ["O", "4f", 0.1235, 0.5503, 0.7357], ["O", "4f", 0.3488, 0.5362, 0.1709]], "relaxed_in": "r²SCAN", "starting_structure": "a calculated one from the Alexandria database"}, "ground_state": {"method": "r²SCAN", "program": "our DFT code", "energy_above_hull_meV_per_atom": 49, "magnetic_order": "none"}, "notes_on_the_results": {"notes": ["The remaining notes are on the crystal's structure and ground state.", "Only estimates put some other structures of this formula higher, so one may still be lower. They rest partly on stored DFT results in our DFT code's r²SCAN+rVV10, shifted by a fit to the scale of our DFT code's r²SCAN, and partly on a structure that a learned potential relaxed, and DFT didn't.", "In our tests on compounds of Rh, Ir, Pd, Pt or Au with oxygen or a halogen, so narrow a gap in r²SCAN was typically 45 to 65% narrower than HSE06's, which may itself be too wide."]}, "run_times": {"this_property": ["Our DFT code, r²SCAN single point with density of states (20 atoms, 120 k-points, 720-point k-mesh for the density of states): 52 s on 16 vCPUs (AMD EPYC)."]}}